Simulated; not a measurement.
{"formula": "AgAu10Ga2", "space_group": "Fmmm", "property": "orbital make-up of the electronic states", "method": {"name": "r²SCAN, with Löwdin's projections of the states", "program": "our DFT code", "known_error": "In our tests on 61 crystals, our DFT code and VASP agreed within 0.05 eV on a centre and 1 point on a share nine times in ten, but another choice of orbitals often changes a share by 10 to 60% of itself, and typically moves a centre by 0.1 eV, or by 0.3 for an early metal's d and 0.7 for a metal's p."}, "notes": ["Our DFT code projects the states on free atoms' orbitals, made orthogonal by Löwdin's method, and our own script averages over energy, so counts and shares are approximate.", "A shell's centre is the mean energy of the middle 80% of its filled states, over all its element's atoms, and its marks are the means around their 10% and 90% points. Its count includes its share of the bonds, so a formally empty shell has one too.", "Energies are from the Fermi level, and states are counted down to −12 eV, or −17 for Ga 4s and Ga 4p. A shell may have gaps between its marks, so its centre is a mean and needn't be a level. Weight in a distant band can pull a mark far out, and the centre too.", "Densities of states are of both spins, and are converged to about 5%, except beside narrow peaks and in dips. Those at the Fermi level are averaged over about 0.1 eV, so beside a steep edge they take in its tail.", "These states are calculated without spin–orbit coupling, which would split Au 5d."], "caution": "Some of these results are doubtful; see the notes after them.", "structure": {"cell": {"a": 5.624, "b": 12.151, "c": 14.406}, "sites": [["Ag", "4a", 0, 0, 0], ["Au", "8e", 0.25, 0.25, 0], ["Au", "16m", 0, 0.1257, 0.3627], ["Au", "16m", 0, 0.1418, 0.1504], ["Ga", "8d", 0.25, 0, 0.25]], "relaxed_in": "r²SCAN", "starting_structure": "a calculated one from the Alexandria database"}, "values": {"filled_shells": {"Ag 4d": {"electrons_per_atom": 9.9, "centre_eV": -4.08, "lower_mark_eV": -5.7, "upper_mark_eV": -3.0}, "Au 5d": {"electrons_per_atom": 9.7, "centre_eV": -4.48, "lower_mark_eV": -6.3, "upper_mark_eV": -2.7}, "Ga 4s": {"electrons_per_atom": 1.2, "centre_eV": -7.8, "lower_mark_eV": -10.5, "upper_mark_eV": -1.9}, "Ga 4p": {"electrons_per_atom": 2.6, "centre_eV": -4.52, "lower_mark_eV": -8.3, "upper_mark_eV": -0.7}}, "states_at_the_fermi_level_per_eV_per_atom": 0.27, "mean_states_per_eV_per_atom_in_ranges_from_the_fermi_level": {"−1.5 to 0 eV": 0.28, "−0.3 to 0 eV": 0.25, "0 to 0.3 eV": 0.27, "0 to 1.5 eV": 0.27}, "shares_at_the_fermi_level_percent": {"Au 5d": 23, "Ga 4p": 22, "Ga 4s": 4, "Ag 4d": 1, "the rest": 50}, "states_at_the_fermi_level_per_eV_per_atom_of_its_element": {"Ag 4d": 0.028, "Au 5d": 0.08, "Ga 4s": 0.069, "Ga 4p": 0.38}}, "ground_state": {"method": "r²SCAN", "program": "our DFT code", "energy_above_hull_meV_per_atom": 79, "magnetic_order": "none"}, "notes_on_the_results": {"notes": ["Within 1.5 eV of the Fermi level the density of states, per eV and atom and averaged over about 0.1 eV, is highest (0.35) at −1.30 eV. Within 1.5 eV of the Fermi level it is lowest (0.22) at +1.45 eV.", "The rest of the states lies in shells that aren't named, such as most elements' outer s, or in no orbital, as between the atoms. At the Fermi level it is so large that the named shells are a poor description. Most metals' empty p shells aren't projected on, so their neighbours' counts and shares take in part of that weight."]}, "run_times": {"this_property": ["Our DFT code, r²SCAN single point with density of states (13 atoms, 8×8×8 k-mesh, 14×14×14 k-mesh for the density of states): 1.9 min on 16 vCPUs (Intel Xeon)."]}}